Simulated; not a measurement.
{"formula": "TiPdZn", "space_group": "Ama2", "property": "magnetic ground state among collinear orders", "method": {"name": "r²SCAN", "program": "dft", "known_error": "On metals with no moment on V to Ni or in an f shell in our tests, it told rightly whether a magnet has a net moment or is an antiferromagnet in 4 of 7, gave moments to 7 of 18 that have no magnetic order, and made weak magnets' moments several times too large. Its competing phases and elements may have used any of our builds. Put on one zero, their energies agreed within 0.13 meV per atom in nine of ten, but about one magnetic run in fifty ended in another state."}, "notes": ["The moments are spins alone, and a site's is that within a sphere whose radius is about 0.4 of its atom's shortest bond.", "r²SCAN can give a metal moments that are too large, or that the real one lacks, and can choose the wrong order."], "caution": "Some of these results are doubtful; see the notes after them.", "structure": {"cell": {"a": 4.586, "b": 4.694, "c": 8.29}, "sites": [["Ti", "4b", 0.25, 0.2087, 0], ["Pd", "4b", 0.25, 0.1991, 0.3274], ["Zn", "4b", 0.25, 0.2027, 0.6686]], "relaxed_in": "r²SCAN", "starting_structure": "a calculated one from the Alexandria database"}, "values": {"magnetic_order": "antiferromagnetic", "kind_of_order_is_decided_in_this_method": true, "net_moment_μB_per_formula_unit": 0.0, "site_moments_μB": {"Ti": [0.6, -0.6], "Pd": [0.03, -0.03]}, "list_of_orders": [{"order": "the ground state's order (spins opposed in none of the Ti–Ti pairs at 3.02 Å, none at 3.57 Å and all at 4.76 Å)", "energy_meV_per_magnetic_atom": -13.8}, {"order": "spins opposed in none of the Ti–Ti pairs at 3.02 Å, all at 3.57 Å and half at 4.76 Å", "energy_meV_per_magnetic_atom": -3.4}, {"order": "parallel spins (0.4 μB on Ti)", "energy_meV_per_magnetic_atom": 0}, {"order": "spins opposed in half of the Ti–Ti pairs at 3.02 Å, half at 3.57 Å and half at 4.76 Å (0.4 μB on Ti)", "energy_meV_per_magnetic_atom": 11.6}]}, "ground_state": {"method": "r²SCAN", "program": "dft", "energy_above_hull_meV_per_atom": 21}, "notes_on_the_results": {"notes": ["By their coarse meshes of k-points, the list's energies can be several meV off.", "The crystal lies 21 meV per atom above another structure of this formula, one built by analogy with a form of TiPtAl, in space group P6_3/mmc.", "Spins are parallel out to 4.69 Å, and opposed in all of the Ti–Ti pairs at 4.76 Å and in all at 6.40 Å. The spins form alternating (001) layers, 4.1 Å apart.", "This is the lowest state found from ten collinear starts. The list's distances and energies, per Ti, are from rougher runs with fewer k-points, on the structure relaxed from parallel spins. With the full k-points, and relaxed only where that promised a gain, this state lies 12.3 meV per Ti below parallel spins. Relaxing this order promised next to no gain, so its structure is the one to which the parallel start relaxed. The list leaves out further states, from +19.9 up."]}}